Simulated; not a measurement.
{"formula": "NbV3O10", "space_group": "P-4m2", "property": "infrared spectrum", "method": {"name": "r²SCAN+rVV10, from the harmonic vibrations at Γ and the Born charges, with the response to a field in r²SCAN", "program": "dft", "known_error": "In our tests of r²SCAN on 200 measured infrared and Raman lines of 41 crystals, half of the frequencies were within 1.6% and nine in ten within 7%, soft ones worst, but no intensity was compared with a measurement."}, "notes": ["By symmetry, the optical modes are 6A1 + 2B1, seen in Raman spectra alone; 7B2 + 11E, seen in both Raman and infrared spectra; and 2A2, seen in neither.", "Only a few kinds of bond are examined in naming a mode's motion, so it may also stretch others.", "The lines are at their harmonic, transverse frequencies, and a negative one is imaginary. Stability away from Γ wasn't calculated. Intensities are areas, averaged over directions and for a mole of the formula as it's written. A relative one has the largest as 100, and is null where symmetry forbids the line. Brackets give the direction of the field that is absorbed. Only the main shares of the kinetic energy are given.", "The remaining notes are on the crystal's structure and ground state.", "The gap in r²SCAN+rVV10 is typically 20 to 30% too narrow, by our tests."], "caution": "Some of these results are doubtful; see the notes after them.", "values": {"infrared_active_lines": 18, "strongest_line_cm-1": null, "as_calculated_for_the_unstable_structure": {"strongest_line_cm-1": 665, "its_intensity_km_per_mol": 5395, "total_intensity_km_per_mol": 29367, "highest_polar_longitudinal_frequency_cm-1": 1041, "lines": [{"frequency_cm-1": -50, "symmetry": "A2", "relative_intensity": null, "raman_active": false, "kinetic_energy": "O 100%"}, {"frequency_cm-1": -48, "symmetry": "E (⊥ c)", "relative_intensity": 77, "raman_active": true, "kinetic_energy": "V 68%, O 23%"}, {"frequency_cm-1": 92, "symmetry": "B2 (∥ c)", "relative_intensity": 0, "raman_active": true, "kinetic_energy": "Nb 37%, O 36%, V 27%"}, {"frequency_cm-1": 129, "symmetry": "E (⊥ c)", "relative_intensity": 37, "raman_active": true, "kinetic_energy": "O 77%, V 23%"}, {"frequency_cm-1": 173, "symmetry": "E (⊥ c)", "relative_intensity": 50, "raman_active": true, "kinetic_energy": "O 71%, Nb 27%"}, {"frequency_cm-1": 176, "symmetry": "E (⊥ c)", "relative_intensity": 6, "raman_active": true, "kinetic_energy": "O 62%, V 24%"}, {"frequency_cm-1": 185, "symmetry": "A1", "relative_intensity": null, "raman_active": true, "kinetic_energy": "V 67%, O 33%"}, {"frequency_cm-1": 231, "symmetry": "B2 (∥ c)", "relative_intensity": 0, "raman_active": true, "kinetic_energy": "V 60%, O 23%, Nb 17%"}, {"frequency_cm-1": 253, "symmetry": "B1", "relative_intensity": null, "raman_active": true, "kinetic_energy": "O 100%"}, {"frequency_cm-1": 263, "symmetry": "E (⊥ c)", "relative_intensity": 33, "raman_active": true, "kinetic_energy": "O 89%"}, {"frequency_cm-1": 320, "symmetry": "A2", "relative_intensity": null, "raman_active": false, "kinetic_energy": "O 100%"}, {"frequency_cm-1": 325, "symmetry": "E (⊥ c)", "relative_intensity": 3, "raman_active": true, "kinetic_energy": "O 76%, V 23%"}, {"frequency_cm-1": 359, "symmetry": "E (⊥ c)", "relative_intensity": 18, "raman_active": true, "kinetic_energy": "O 73%, V 27%"}, {"frequency_cm-1": 361, "symmetry": "B2 (∥ c)", "relative_intensity": 0, "raman_active": true, "kinetic_energy": "O 98%", "motion": "stretches V–O"}, {"frequency_cm-1": 393, "symmetry": "E (⊥ c)", "relative_intensity": 15, "raman_active": true, "kinetic_energy": "O 98%"}, {"frequency_cm-1": 416, "symmetry": "B1", "relative_intensity": null, "raman_active": true, "kinetic_energy": "O 100%"}, {"frequency_cm-1": 448, "symmetry": "A1", "relative_intensity": null, "raman_active": true, "kinetic_energy": "O 99%"}, {"frequency_cm-1": 476, "symmetry": "E (⊥ c)", "relative_intensity": 89, "raman_active": true, "kinetic_energy": "O 69%, V 29%", "motion": "stretches V–O"}, {"frequency_cm-1": 522, "symmetry": "B2 (∥ c)", "relative_intensity": 9, "raman_active": true, "kinetic_energy": "O 77%"}, {"frequency_cm-1": 522, "symmetry": "A1", "relative_intensity": null, "raman_active": true, "kinetic_energy": "O 91%"}, {"frequency_cm-1": 606, "symmetry": "B2 (∥ c)", "relative_intensity": 0, "raman_active": true, "kinetic_energy": "O 64%, V 26%", "motion": "stretches V–O"}, {"frequency_cm-1": 665, "symmetry": "E (⊥ c)", "relative_intensity": 100, "raman_active": true, "kinetic_energy": "O 70%, Nb 23%"}, {"frequency_cm-1": 725, "symmetry": "E (⊥ c)", "relative_intensity": 82, "raman_active": true, "kinetic_energy": "O 53%, V 47%", "motion": "stretches V–O"}, {"frequency_cm-1": 884, "symmetry": "A1", "relative_intensity": null, "raman_active": true, "kinetic_energy": "O 100%", "motion": "stretches V–O"}, {"frequency_cm-1": 912, "symmetry": "B2 (∥ c)", "relative_intensity": 1, "raman_active": true, "kinetic_energy": "O 84%", "motion": "stretches V–O"}, {"frequency_cm-1": 932, "symmetry": "A1", "relative_intensity": null, "raman_active": true, "kinetic_energy": "O 98%", "motion": "stretches V–O"}, {"frequency_cm-1": 980, "symmetry": "A1", "relative_intensity": null, "raman_active": true, "kinetic_energy": "O 79%, V 21%", "motion": "stretches V–O"}, {"frequency_cm-1": 983, "symmetry": "B2 (∥ c)", "relative_intensity": 25, "raman_active": true, "kinetic_energy": "O 79%, V 21%", "motion": "stretches V–O"}]}}, "structure": {"cell": {"a": 6.606, "c": 4.111}, "sites": [["Nb", "1a", 0, 0, 0], ["V", "1b", 0.5, 0.5, 0], ["V", "2g", 0, 0.5, 0.1527], ["O", "2g", 0, 0.5, 0.7663], ["O", "4j", 0.2278, 0, 0.7417], ["O", "4k", 0.2836, 0.5, 0.2299]], "relaxed_in": "r²SCAN+rVV10", "starting_structure": "a calculated one from the Materials Project"}, "ground_state": {"method": "r²SCAN+rVV10", "program": "dft", "energy_above_hull_meV_per_atom": 98, "magnetic_order": "none"}, "notes_on_the_results": {"notes": ["The second strongest line, at 476 cm⁻¹, is 89% as strong as the strongest, so a small error could make them change places. No line or strength counts as a value, since the structure is unstable.", "The Born charges, as means over directions and each element's atoms, are 5.60 for Nb, 6.26 for V and −2.44 for O. A line's dipole needn't follow from the mean Born charges, since their principal values run from 3.25 to 6.77 for Nb, from 2.60 to 8.98 for V and from −6.44 to −0.77 for O.", "An imaginary frequency means that in r²SCAN+rVV10 the crystal would distort along that vibration. Moving the atoms along the vibration at 50i cm⁻¹ would lower the space group to P-4."]}, "run_times": {"this_property": ["r²SCAN+rVV10 finite-difference Γ-point phonons with their ground state (14 atoms, 80 k-points): 55 s on 16 vCPUs (AMD EPYC).", "r²SCAN DFPT permittivity and Born charges with their ground state (14 atoms, 80 k-points, further k-points of its own for the field's response): 22 s on 16 vCPUs (AMD EPYC).", "Together these used 21 vCPU-minutes."]}}